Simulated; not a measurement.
{"material": "amorphous Nb₀.₉Hf₀.₁O₂.₄₅ on Ge₇Sn", "family": "amorphous insulators on silicon, germanium and other cubic channels", "design": {"channel": "Ge7Sn", "host": "Nb", "guest": "Hf", "share": 0.1, "nitrogen": 0}, "what": "one periodic stack of amorphous Nb₀.₉Hf₀.₁O₂.₄₅ and Ge₇Sn(001), with two interfaces", "formula": "Hf4Nb34Sn12Ge76O109", "method": "A stack is periodic, with two abrupt interfaces on Ge₇Sn(001), and has no native oxide, interlayer, hydrogen or fixed charge. The insulator has just enough extra anions to take the electrons of the faces' cut bonds. The channel is an unstrained, ordered cell of eight atoms, and not a random alloy. The insulator was melted and quenched between the faces by the learned potential PET-MAD, with every mass set to 25 u, under restraints that keep the channel whole, its back bonds free of anions, the anions apart and the film unpolarised. Then r²SCAN relaxed it for up to about eight steps at one k-point, with the channel's inner planes held, and lined up the two sides by the potentials at their atoms. The insulator's edges are medians over 6 cells of the glass alone, which PET-MAD quenched and r²SCAN relaxed. They are from PBE0 with 1/ε∞ of exact exchange, in one snapshot of PET-MAD's zero-point and 300 K vibrations. The channel's edges are HSE06's at r²SCAN's lattice, with the valence edge raised as spin–orbit coupling raises r²SCAN's. The code is our DFT code, but for the channel's lattice and spin–orbit shift and the glass's ε∞, which are VASP's.", "check_against_measurements": {"summary": "This method failed its check, against internal photoemission from one group on 12 channels and photoemission from seven groups on silicon. Between channels, a change in the insulator's conduction edge over the channel's valence edge was 0.68 eV off (root mean square), where 0.5 was allowed and predicting no change gives 0.70. A change of insulator was 0.69 eV off for electrons, against 0.64, and 0.87 for holes, against 0.92. Without silica, both were about twice as far off as predicting no change. Against internal photoemission, the conduction edges of insulators other than silica lay 0.5 eV too low on silicon, on average, and 0.5 eV too high on germanium. Barriers for holes were 0.7 eV too high on average, and Al₂O₃'s and HfO₂'s on silicon 0.9 to 2.3 eV too high. Nine of the alloy channels weren't compared, SiGe among them. The channel's gap, which the barrier for electrons subtracts, is unchecked, as are the density, the permittivity and the bonds.", "properties": {}}, "caveats": ["The potential feels no long-range field, and it sets where the ions near the interface end up, and so the interface's dipole. Melting eight pairs again in r²SCAN moved their mean barriers by up to 0.7 eV, and the standard errors leave that out.", "A stack has a gap if r²SCAN gives it over 0.3 eV at its one k-point. The others are averaged in, and the mean is unsound if they are the majority.", "By our own rule, a cell is partly crystallised if its cations' strongest Bragg peak is over half a perfect crystal's. Glassy ones have 0.15 to 0.4 of it, and some lie between.", "The hybrid's gaps of these glasses can miss those of real films by about 2 eV either way. Silica's is 9.9 eV against a measured 8.9 (Afanas'ev and Stesmans, 2000)."], "caution": "Some of these results are doubtful; see the notes after them.", "this_stack": {"electron_barrier_ev": 1.264, "hole_barrier_ev": 4.071, "r2scan_gap_at_one_k_point_ev": 0.302}, "mean_of_all_stacks": {"electron_barrier_ev": 1.441, "hole_barrier_ev": 3.893, "percent_with_a_gap": 50.0}, "partly_crystallised": false, "strongest_bragg_peak_of_the_cations": 0.258, "mean_atom_of_the_channel_faces": {"bonds_to_insulator_anions": 2.125, "bonds_to_insulator_cations": 0.0, "bonds_along_the_face": 0.0, "share_with_under_four_bonds": 0.0}, "largest_force_left_ev_angstrom": 0.254, "quench_ps": 13.8, "structure_from_learned_potential": {"lattice_angstrom": [[11.592, 0.0, 0.0], [0.0, 11.592, 0.0], [0.0, 0.0, 38.272]], "sites_fractional": [["Ge", 0.9737, 0.9538, 0.388], ["Ge", 0.2083, 0.2587, 0.3835], ["Ge", 0.0421, 0.5457, 0.3882], ["Ge", 0.2778, 0.7094, 0.4033], ["Ge", 0.5254, 0.0235, 0.3761], ["Ge", 0.7149, 0.2372, 0.3809], ["Ge", 0.4983, 0.4686, 0.3778], ["Ge", 0.7465, 0.7845, 0.3798], ["Ge", 0.1243, 0.4009, 0.3436], ["Sn", 0.3565, 0.1317, 0.3447], ["Ge", 0.1327, 0.8544, 0.348], ["Sn", 0.3784, 0.6359, 0.3449], ["Ge", 0.6214, 0.3637, 0.3369], ["Sn", 0.8936, 0.1309, 0.3505], ["Ge", 0.6328, 0.8952, 0.3369], ["Sn", 0.8708, 0.6271, 0.3471], ["Ge", 0.007, 0.2625, 0.3059], ["Ge", 0.2366, 0.9903, 0.3057], ["Ge", 0.0017, 0.7539, 0.3053], ["Ge", 0.2525, 0.5059, 0.3037], ["Ge", 0.493, 0.246, 0.302], ["Ge", 0.7633, 0.0139, 0.3028], ["Ge", 0.5086, 0.7608, 0.3037], ["Ge", 0.7486, 0.4951, 0.3044], ["Ge", 0.125, 0.125, 0.2663], ["Ge", 0.375, 0.375, 0.2663], ["Ge", 0.125, 0.625, 0.2663], ["Ge", 0.375, 0.875, 0.2663], ["Ge", 0.625, 0.125, 0.2663], ["Ge", 0.875, 0.375, 0.2663], ["Ge", 0.625, 0.625, 0.2663], ["Ge", 0.875, 0.875, 0.2663], ["Ge", 0.0041, 0.9959, 0.2297], ["Ge", 0.2459, 0.2541, 0.2297], ["Ge", 0.0041, 0.4959, 0.2297], ["Ge", 0.2459, 0.7541, 0.2297], ["Ge", 0.5041, 0.9959, 0.2297], ["Ge", 0.7459, 0.2541, 0.2297], ["Ge", 0.5041, 0.4959, 0.2297], ["Ge", 0.7459, 0.7541, 0.2297], ["Ge", 0.125, 0.375, 0.1906], ["Sn", 0.375, 0.125, 0.1906], ["Ge", 0.125, 0.875, 0.1906], ["Sn", 0.375, 0.625, 0.1906], ["Ge", 0.625, 0.375, 0.1906], ["Sn", 0.875, 0.125, 0.1906], ["Ge", 0.625, 0.875, 0.1906], ["Sn", 0.875, 0.625, 0.1906], ["Ge", 0.0041, 0.2541, 0.1514], ["Ge", 0.2459, 0.9959, 0.1514], ["Ge", 0.0041, 0.7541, 0.1514], ["Ge", 0.2459, 0.4959, 0.1514], ["Ge", 0.5041, 0.2541, 0.1514], ["Ge", 0.7459, 0.9959, 0.1514], ["Ge", 0.5041, 0.7541, 0.1514], ["Ge", 0.7459, 0.4959, 0.1514], ["Ge", 0.125, 0.125, 0.1148], ["Ge", 0.375, 0.375, 0.1148], ["Ge", 0.125, 0.625, 0.1148], ["Ge", 0.375, 0.875, 0.1148], ["Ge", 0.625, 0.125, 0.1148], ["Ge", 0.875, 0.375, 0.1148], ["Ge", 0.625, 0.625, 0.1148], ["Ge", 0.875, 0.875, 0.1148], ["Ge", 0.997, 0.0033, 0.0777], ["Ge", 0.2462, 0.2526, 0.0808], ["Ge", 0.0044, 0.4929, 0.0769], ["Ge", 0.2507, 0.7444, 0.0784], ["Ge", 0.5083, 0.9929, 0.0797], ["Ge", 0.7571, 0.246, 0.0779], ["Ge", 0.4974, 0.5052, 0.0775], ["Ge", 0.7449, 0.7487, 0.078], ["Ge", 0.1217, 0.3554, 0.0399], ["Sn", 0.376, 0.1235, 0.0439], ["Ge", 0.1176, 0.8656, 0.0454], ["Sn", 0.3556, 0.6113, 0.0325], ["Ge", 0.6326, 0.3789, 0.0464], ["Sn", 0.8942, 0.141, 0.0319], ["Ge", 0.6153, 0.865, 0.0405], ["Sn", 0.8705, 0.6174, 0.0378], ["Ge", 0.1009, 0.1966, 0.9904], ["Ge", 0.2493, 0.976, 0.0109], ["Ge", 0.9772, 0.7773, 0.0036], ["Ge", 0.2667, 0.4184, 0.996], ["Ge", 0.5017, 0.2722, 0.0105], ["Ge", 0.7652, 0.9699, 0.0073], ["Ge", 0.4589, 0.7869, 0.9985], ["Ge", 0.7307, 0.4893, 0.0008], ["O", 0.7523, 0.7679, 0.7331], ["Nb", 0.8085, 0.5105, 0.7762], ["O", 0.039, 0.391, 0.7503], ["Nb", 0.1478, 0.2738, 0.7533], ["O", 0.2567, 0.3807, 0.7737], ["O", 0.0217, 0.5325, 0.6006], ["O", 0.2227, 0.498, 0.9589], ["O", 0.8942, 0.1786, 0.8226], ["O", 0.643, 0.9393, 0.793], ["O", 0.184, 0.0547, 0.8388], ["Nb", 0.2719, 0.0341, 0.601], ["O", 0.3417, 0.0589, 0.6986], ["Nb", 0.5765, 0.6302, 0.9312], ["O", 0.0234, 0.7597, 0.6312], ["O", 0.419, 0.3901, 0.9928], ["O", 0.6848, 0.7499, 0.913], ["O", 0.2652, 0.8303, 0.4306], ["O", 0.3884, 0.3541, 0.9152], ["Nb", 0.2959, 0.4155, 0.8197], ["O", 0.0311, 0.1818, 0.871], ["O", 0.6768, 0.1934, 0.8231], ["O", 0.8799, 0.636, 0.6729], ["Nb", 0.9523, 0.4149, 0.4706], ["O", 0.4366, 0.1046, 0.4408], ["O", 0.7201, 0.3289, 0.4188], ["Hf", 0.4004, 0.2648, 0.4461], ["Nb", 0.7971, 0.3097, 0.8274], ["O", 0.4932, 0.8, 0.7437], ["O", 0.6731, 0.484, 0.9154], ["O", 0.5203, 0.7219, 0.8111], ["O", 0.1826, 0.8988, 0.6306], ["O", 0.2458, 0.2622, 0.976], ["O", 0.7946, 0.4334, 0.4781], ["O", 0.2253, 0.0404, 0.4384], ["O", 0.1073, 0.9767, 0.692], ["O", 0.7736, 0.8203, 0.8431], ["Nb", 0.6059, 0.0994, 0.7887], ["O", 0.8358, 0.5956, 0.5542], ["O", 0.9334, 0.7408, 0.8918], ["Nb", 0.981, 0.5768, 0.5536], ["O", 0.858, 0.8624, 0.401], ["O", 0.4279, 0.3588, 0.402], ["O", 0.9903, 0.2663, 0.4628], ["O", 0.5628, 0.6156, 0.8734], ["O", 0.286, 0.1452, 0.5627], ["O", 0.9954, 0.4327, 0.6685], ["O", 0.5278, 0.8968, 0.6774], ["Nb", 0.0068, 0.6423, 0.9203], ["O", 0.3553, 0.8966, 0.9869], ["O", 0.6556, 0.7549, 0.4162], ["O", 0.9812, 0.9644, 0.8698], ["O", 0.1646, 0.376, 0.9001], ["Nb", 0.8884, 0.6914, 0.7214], ["O", 0.6935, 0.6215, 0.7944], ["O", 0.0547, 0.2246, 0.7093], ["O", 0.9859, 0.4877, 0.4289], ["O", 0.077, 0.1809, 0.394], ["O", 0.7979, 0.3895, 0.9725], ["Nb", 0.1909, 0.6469, 0.8448], ["O", 0.4898, 0.0371, 0.7445], ["O", 0.0573, 0.7319, 0.8346], ["O", 0.0246, 0.2275, 0.9503], ["O", 0.7972, 0.3326, 0.7752], ["Nb", 0.6524, 0.4364, 0.4509], ["O", 0.9911, 0.0146, 0.4317], ["O", 0.6071, 0.5884, 0.4745], ["O", 0.3007, 0.2661, 0.8364], ["O", 0.1531, 0.4969, 0.8264], ["O", 0.2913, 0.6844, 0.8084], ["Nb", 0.2953, 0.4864, 0.9126], ["Nb", 0.6656, 0.2993, 0.7352], ["Hf", 0.6305, 0.7842, 0.7714], ["O", 0.4744, 0.0964, 0.825], ["O", 0.5176, 0.2425, 0.7678], ["Hf", 0.1838, 0.125, 0.6838], ["O", 0.9083, 0.6455, 0.7697], ["O", 0.5099, 0.8653, 0.8647], ["O", 0.6353, 0.5765, 0.9752], ["Nb", 0.3729, 0.947, 0.4471], ["O", 0.2424, 0.1384, 0.9136], ["O", 0.7235, 0.2325, 0.9267], ["Nb", 0.0963, 0.1291, 0.4437], ["O", 0.0093, 0.7864, 0.7106], ["O", 0.4769, 0.8227, 0.4674], ["O", 0.8384, 0.3351, 0.8761], ["O", 0.5269, 0.198, 0.9699], ["O", 0.337, 0.2454, 0.4953], ["O", 0.2026, 0.1404, 0.6347], ["O", 0.5393, 0.3495, 0.4692], ["O", 0.3954, 0.6386, 0.428], ["O", 0.2983, 0.1499, 0.7701], ["O", 0.5196, 0.7617, 0.9569], ["O", 0.4252, 0.5759, 0.9291], ["Nb", 0.6611, 0.8549, 0.8778], ["Nb", 0.1131, 0.2295, 0.9081], ["O", 0.6979, 0.9975, 0.8971], ["O", 0.8671, 0.8715, 0.9884], ["Nb", 0.943, 0.3646, 0.7078], ["Nb", 0.9394, 0.8423, 0.8442], ["Nb", 0.3884, 0.8046, 0.8309], ["O", 0.2846, 0.8222, 0.6947], ["O", 0.018, 0.4784, 0.5119], ["Nb", 0.6362, 0.1032, 0.9321], ["O", 0.9642, 0.9512, 0.5857], ["O", 0.6253, 0.1219, 0.3961], ["Nb", 0.0728, 0.853, 0.5873], ["Nb", 0.3205, 0.1043, 0.8155], ["O", 0.6817, 0.0136, 0.9701], ["O", 0.3394, 0.9305, 0.8072], ["O", 0.465, 0.9211, 0.4055], ["O", 0.4874, 0.1033, 0.9132], ["O", 0.8779, 0.4634, 0.8174], ["Nb", 0.1388, 0.827, 0.6744], ["O", 0.2296, 0.2737, 0.4306], ["O", 0.9669, 0.9435, 0.8056], ["O", 0.2698, 0.2542, 0.7147], ["O", 0.1996, 0.9304, 0.5659], ["O", 0.5374, 0.2582, 0.7031], ["Nb", 0.5384, 0.6945, 0.4447], ["O", 0.3478, 0.99, 0.4972], ["O", 0.0297, 0.7152, 0.9637], ["O", 0.6637, 0.4274, 0.8342], ["O", 0.4082, 0.9994, 0.6134], ["O", 0.921, 0.5066, 0.9238], ["O", 0.6568, 0.4523, 0.7477], ["O", 0.1387, 0.6397, 0.6729], ["O", 0.1486, 0.6115, 0.8985], ["Nb", 0.4219, 0.1809, 0.7286], ["Nb", 0.5749, 0.5571, 0.8291], ["O", 0.7075, 0.1444, 0.7535], ["Nb", 0.0236, 0.0837, 0.8277], ["Nb", 0.2703, 0.1177, 0.5149], ["Nb", 0.4293, 0.905, 0.7097], ["O", 0.1232, 0.1215, 0.4958], ["O", 0.4445, 0.4781, 0.8114], ["Nb", 0.7934, 0.3914, 0.9211], ["O", 0.2889, 0.7684, 0.8679], ["Hf", 0.3779, 0.2078, 0.9384], ["O", 0.7954, 0.2964, 0.7028], ["O", 0.1516, 0.0523, 0.9827], ["O", 0.8679, 0.505, 0.7256], ["O", 0.3188, 0.5256, 0.865], ["O", 0.0454, 0.7253, 0.5543], ["O", 0.0835, 0.1778, 0.7872], ["Nb", 0.0128, 0.5996, 0.6471], ["O", 0.1516, 0.6253, 0.4101], ["O", 0.5941, 0.5276, 0.4114]]}, "structure_after_r2scan": {"lattice_angstrom": [[11.592, 0.0, 0.0], [0.0, 11.592, 0.0], [0.0, 0.0, 38.272]], "sites_fractional": [["Ge", 0.9796, 0.9392, 0.3819], ["Ge", 0.2171, 0.2482, 0.379], ["Ge", 0.0476, 0.5358, 0.3844], ["Ge", 0.2898, 0.6862, 0.4036], ["Ge", 0.5286, 0.014, 0.373], ["Ge", 0.7222, 0.2237, 0.3781], ["Ge", 0.5057, 0.4519, 0.3766], ["Ge", 0.7488, 0.7763, 0.3754], ["Ge", 0.1306, 0.394, 0.3418], ["Sn", 0.3609, 0.1219, 0.3428], ["Ge", 0.14, 0.8392, 0.3456], ["Sn", 0.389, 0.6243, 0.3451], ["Ge", 0.6288, 0.3537, 0.3354], ["Sn", 0.902, 0.1232, 0.3492], ["Ge", 0.6361, 0.8894, 0.3342], ["Sn", 0.8764, 0.6221, 0.3451], ["Ge", 0.0069, 0.2601, 0.3045], ["Ge", 0.2341, 0.9854, 0.3041], ["Ge", 0.0027, 0.7532, 0.3032], ["Ge", 0.2546, 0.5061, 0.3028], ["Ge", 0.4926, 0.2441, 0.301], ["Ge", 0.7647, 0.0141, 0.3016], ["Ge", 0.508, 0.7578, 0.3026], ["Ge", 0.7488, 0.4923, 0.3032], ["Ge", 0.125, 0.125, 0.2663], ["Ge", 0.375, 0.375, 0.2663], ["Ge", 0.125, 0.625, 0.2663], ["Ge", 0.375, 0.875, 0.2663], ["Ge", 0.625, 0.125, 0.2663], ["Ge", 0.875, 0.375, 0.2663], ["Ge", 0.625, 0.625, 0.2663], ["Ge", 0.875, 0.875, 0.2663], ["Ge", 0.0041, 0.9959, 0.2297], ["Ge", 0.2459, 0.2541, 0.2297], ["Ge", 0.0041, 0.4959, 0.2297], ["Ge", 0.2459, 0.7541, 0.2297], ["Ge", 0.5041, 0.9959, 0.2297], ["Ge", 0.7459, 0.2541, 0.2297], ["Ge", 0.5041, 0.4959, 0.2297], ["Ge", 0.7459, 0.7541, 0.2297], ["Ge", 0.125, 0.375, 0.1906], ["Sn", 0.375, 0.125, 0.1906], ["Ge", 0.125, 0.875, 0.1906], ["Sn", 0.375, 0.625, 0.1906], ["Ge", 0.625, 0.375, 0.1906], ["Sn", 0.875, 0.125, 0.1906], ["Ge", 0.625, 0.875, 0.1906], ["Sn", 0.875, 0.625, 0.1906], ["Ge", 0.0041, 0.2541, 0.1514], ["Ge", 0.2459, 0.9959, 0.1514], ["Ge", 0.0041, 0.7541, 0.1514], ["Ge", 0.2459, 0.4959, 0.1514], ["Ge", 0.5041, 0.2541, 0.1514], ["Ge", 0.7459, 0.9959, 0.1514], ["Ge", 0.5041, 0.7541, 0.1514], ["Ge", 0.7459, 0.4959, 0.1514], ["Ge", 0.125, 0.125, 0.1148], ["Ge", 0.375, 0.375, 0.1148], ["Ge", 0.125, 0.625, 0.1148], ["Ge", 0.375, 0.875, 0.1148], ["Ge", 0.625, 0.125, 0.1148], ["Ge", 0.875, 0.375, 0.1148], ["Ge", 0.625, 0.625, 0.1148], ["Ge", 0.875, 0.875, 0.1148], ["Ge", 0.9964, 0.0031, 0.0774], ["Ge", 0.245, 0.2562, 0.0792], ["Ge", 0.0075, 0.4892, 0.0753], ["Ge", 0.2449, 0.7463, 0.0781], ["Ge", 0.5065, 0.9969, 0.0801], ["Ge", 0.7583, 0.2445, 0.0773], ["Ge", 0.5019, 0.502, 0.0783], ["Ge", 0.7433, 0.7496, 0.0776], ["Ge", 0.133, 0.3615, 0.0342], ["Sn", 0.3752, 0.1254, 0.0425], ["Ge", 0.1148, 0.8676, 0.0432], ["Sn", 0.3764, 0.6288, 0.0353], ["Ge", 0.6316, 0.3747, 0.0447], ["Sn", 0.8974, 0.1409, 0.0303], ["Ge", 0.6223, 0.8797, 0.0406], ["Sn", 0.8723, 0.6188, 0.0368], ["Ge", 0.0902, 0.2051, 0.9861], ["Ge", 0.2417, 0.9857, 0.0095], ["Ge", 0.9719, 0.78, 0.001], ["Ge", 0.2819, 0.4641, 0.9982], ["Ge", 0.499, 0.2713, 0.0079], ["Ge", 0.7669, 0.9779, 0.004], ["Ge", 0.4606, 0.81, 0.0027], ["Ge", 0.7324, 0.487, 0.001], ["O", 0.7571, 0.7882, 0.7175], ["Nb", 0.8085, 0.5207, 0.7641], ["O", 0.0399, 0.4143, 0.7417], ["Nb", 0.1479, 0.3001, 0.7484], ["O", 0.2576, 0.4039, 0.7689], ["O", 0.0433, 0.5308, 0.5934], ["O", 0.2396, 0.5211, 0.9566], ["O", 0.9127, 0.2118, 0.8157], ["O", 0.652, 0.9573, 0.7779], ["O", 0.1929, 0.0723, 0.8318], ["Nb", 0.2556, 0.0679, 0.5963], ["O", 0.3345, 0.0796, 0.6889], ["Nb", 0.574, 0.6438, 0.9376], ["O", 0.0504, 0.7594, 0.6203], ["O", 0.4004, 0.3683, 0.9846], ["O", 0.6731, 0.7426, 0.9106], ["O", 0.2763, 0.8096, 0.4298], ["O", 0.3918, 0.3787, 0.9111], ["Nb", 0.2998, 0.44, 0.8151], ["O", 0.0436, 0.2039, 0.8692], ["O", 0.6915, 0.2142, 0.8082], ["O", 0.8926, 0.6469, 0.6607], ["Nb", 0.9654, 0.401, 0.466], ["O", 0.4505, 0.0855, 0.4395], ["O", 0.7261, 0.3145, 0.4161], ["Hf", 0.408, 0.244, 0.4441], ["Nb", 0.8079, 0.3329, 0.818], ["O", 0.4975, 0.8194, 0.7251], ["O", 0.6578, 0.4983, 0.9131], ["O", 0.5121, 0.7414, 0.793], ["O", 0.1729, 0.9251, 0.6186], ["O", 0.2216, 0.2545, 0.9607], ["O", 0.8082, 0.4091, 0.4757], ["O", 0.2376, 0.0237, 0.4318], ["O", 0.1083, 0.9847, 0.6814], ["O", 0.7781, 0.8442, 0.8397], ["Nb", 0.6162, 0.1178, 0.7758], ["O", 0.8699, 0.6056, 0.5445], ["O", 0.9302, 0.7636, 0.8892], ["Nb", 0.0131, 0.5753, 0.5456], ["O", 0.8581, 0.8575, 0.3962], ["O", 0.4341, 0.3402, 0.3993], ["O", 0.0098, 0.2556, 0.4573], ["O", 0.6039, 0.6513, 0.852], ["O", 0.2762, 0.1682, 0.5572], ["O", 0.0011, 0.4379, 0.6637], ["O", 0.5303, 0.933, 0.6617], ["Nb", 0.998, 0.6545, 0.9156], ["O", 0.349, 0.9023, 0.9862], ["O", 0.6558, 0.7381, 0.4108], ["O", 0.9875, 0.9913, 0.8684], ["O", 0.1635, 0.3988, 0.8997], ["Nb", 0.8917, 0.7049, 0.7099], ["O", 0.696, 0.6529, 0.7755], ["O", 0.0441, 0.2339, 0.7058], ["O", 0.9836, 0.4747, 0.4235], ["O", 0.087, 0.1676, 0.3879], ["O", 0.7899, 0.4025, 0.9661], ["Nb", 0.1903, 0.6671, 0.8406], ["O", 0.4925, 0.055, 0.731], ["O", 0.0567, 0.7555, 0.8317], ["O", 0.0116, 0.2296, 0.9457], ["O", 0.8144, 0.3476, 0.7546], ["Nb", 0.6625, 0.418, 0.4497], ["O", 0.0029, 0.0008, 0.425], ["O", 0.6269, 0.5722, 0.4725], ["O", 0.3126, 0.2878, 0.8296], ["O", 0.1538, 0.517, 0.8216], ["O", 0.2831, 0.6997, 0.8009], ["Nb", 0.2951, 0.5053, 0.9093], ["Nb", 0.6651, 0.3168, 0.7223], ["Hf", 0.6314, 0.8071, 0.7543], ["O", 0.4863, 0.1137, 0.8133], ["O", 0.526, 0.2598, 0.756], ["Hf", 0.1706, 0.1414, 0.6788], ["O", 0.9098, 0.6581, 0.7574], ["O", 0.5134, 0.8683, 0.8528], ["O", 0.6221, 0.57, 0.9789], ["Nb", 0.384, 0.9283, 0.4448], ["O", 0.2626, 0.1701, 0.9017], ["O", 0.7199, 0.2402, 0.9177], ["Nb", 0.1094, 0.1124, 0.4378], ["O", 0.0149, 0.7978, 0.6994], ["O", 0.4923, 0.8069, 0.4631], ["O", 0.8073, 0.363, 0.8656], ["O", 0.536, 0.2103, 0.9663], ["O", 0.3313, 0.2148, 0.4903], ["O", 0.1795, 0.1688, 0.6301], ["O", 0.5455, 0.3325, 0.4666], ["O", 0.4054, 0.6155, 0.4287], ["O", 0.3123, 0.1703, 0.7636], ["O", 0.5244, 0.7747, 0.9618], ["O", 0.4309, 0.6042, 0.9211], ["Nb", 0.6555, 0.8434, 0.8724], ["Nb", 0.1255, 0.2467, 0.909], ["O", 0.6772, 0.9847, 0.8946], ["O", 0.8619, 0.8725, 0.9848], ["Nb", 0.9336, 0.3716, 0.7017], ["Nb", 0.9427, 0.8692, 0.8427], ["Nb", 0.3877, 0.8185, 0.8201], ["O", 0.2923, 0.8394, 0.677], ["O", 0.0387, 0.4719, 0.5052], ["Nb", 0.6337, 0.1102, 0.9281], ["O", 0.9604, 0.927, 0.5697], ["O", 0.6314, 0.1094, 0.3927], ["Nb", 0.0877, 0.8571, 0.5751], ["Nb", 0.3313, 0.1299, 0.809], ["O", 0.6854, 0.0245, 0.9664], ["O", 0.3429, 0.9497, 0.7994], ["O", 0.4654, 0.9087, 0.4008], ["O", 0.4851, 0.118, 0.9116], ["O", 0.8966, 0.4685, 0.8025], ["Nb", 0.1394, 0.8368, 0.6624], ["O", 0.239, 0.2549, 0.4259], ["O", 0.9722, 0.9696, 0.8045], ["O", 0.2627, 0.2711, 0.7087], ["O", 0.1998, 0.9637, 0.5545], ["O", 0.53, 0.2738, 0.6914], ["Nb", 0.551, 0.6734, 0.4424], ["O", 0.3505, 0.9715, 0.4941], ["O", 0.0194, 0.7142, 0.9603], ["O", 0.6842, 0.4577, 0.8056], ["O", 0.3919, 0.0397, 0.6103], ["O", 0.9075, 0.5196, 0.9146], ["O", 0.6534, 0.4678, 0.7354], ["O", 0.1473, 0.6462, 0.6663], ["O", 0.1425, 0.6322, 0.894], ["Nb", 0.4198, 0.1985, 0.7188], ["Nb", 0.5845, 0.5885, 0.8102], ["O", 0.7105, 0.1593, 0.739], ["Nb", 0.0356, 0.1086, 0.8275], ["Nb", 0.2617, 0.0918, 0.5129], ["Nb", 0.4306, 0.9283, 0.6936], ["O", 0.1215, 0.0933, 0.49], ["O", 0.4455, 0.5021, 0.8046], ["Nb", 0.7786, 0.4046, 0.916], ["O", 0.295, 0.7841, 0.8599], ["Hf", 0.3791, 0.2343, 0.9374], ["O", 0.7873, 0.3149, 0.6873], ["O", 0.1371, 0.056, 0.9824], ["O", 0.8611, 0.5231, 0.7134], ["O", 0.3175, 0.5447, 0.8603], ["O", 0.0893, 0.7195, 0.5454], ["O", 0.0985, 0.2038, 0.7835], ["Nb", 0.028, 0.5966, 0.6396], ["O", 0.1585, 0.6077, 0.4082], ["O", 0.6007, 0.51, 0.4106]]}, "definitions": "The barrier for holes is the channel's valence edge less the insulator's, and that for electrons is the insulator's conduction edge less the channel's. By our own rule, the glass's valence edge passes over one filled level for every 20 anions, which in oxides usually puts it 0.2 to 0.7 eV under the highest, and with nitrogen can put it further. Its conduction edge passes over up to as many empty levels that are spread over fewer than ten atoms.", "notes_on_the_results": {"caveats": ["The channel has next to no gap in this calculation, and any that the real one has would lower the barrier for electrons."]}, "run_times": ["r²SCAN and HSE06 on the channel's crystal in our DFT code (8 atoms): 55 s on 16 vCPUs (Intel Xeon).", "melt, quench and vibrations of the glass with PET-MAD, 6 runs (100 atoms): 1,700 to 2,120 s each on 4 vCPUs (AMD EPYC).", "r²SCAN relaxation of the glass in our DFT code, 6 runs (100 atoms): 446 to 1,122 s each on 16 vCPUs (AMD EPYC, Intel Xeon).", "levels of the glass in our DFT code, once with HSE06 and twice with dielectric-dependent PBE0, 6 runs (100 atoms): 338 to 763 s each on 16 vCPUs (AMD EPYC, Intel Xeon).", "melt and quench of the insulator on the channel with PET-MAD, 10 runs (235 atoms): 581 to 1,154 s each on 16 vCPUs (AMD EPYC, Intel Xeon).", "r²SCAN relaxation of the stack in our DFT code, 10 runs (235 atoms): 431 to 1,075 s each on 16 vCPUs (AMD EPYC, Intel Xeon)."]}